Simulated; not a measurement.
{"pair": "N–Sr", "atomic_numbers": [7, 38], "series": ["Short-range repulsion between N and another atom", "Short-range repulsion between Sr and another atom"], "about": "The energy of two neutral atoms as they're pushed together, over that of the separate atoms in the same method. It sets how an ion scatters and slows in plasma etching, sputtering and implantation. Each value is that of the lowest electronic state found with the nuclei at rest. A real collision can be too fast to stay in that state, and can eject electrons, and in a solid the neighbours change the last few eV.", "method": "All-electron calculations in PySCF, spin-unrestricted, with scalar relativity (spin-free X2C), Gaussian nuclei, density fitting and no spin–orbit coupling. The basis is Dyall's uncontracted all-electron triple-zeta one, to which we added even-tempered diffuse functions, and d and f functions in its gaps. It has no counterpoise correction. Of the functionals, r²SCAN is the main one, and only ωB97M-V has a term for dispersion.", "search": "At each distance r²SCAN searched the spins and the numbers of filled σ, π, δ and φ orbitals, in the like double-zeta basis, with real orbitals and the symmetry C2v. It moved one electron at a time, tried the neighbouring distances' configurations and orbitals, and tried opposite spins on the two atoms. The other methods ranked up to twelve of its configurations within 2 eV of its lowest, in that basis. Its own lowest few and each of theirs were then run in the triple-zeta basis, where each method gives its lowest. They all start from r²SCAN's orbitals, so they can miss a state that it puts higher or lacks, as where Hartree–Fock would part the two spins further, or slide into another of the same symmetry. No solution's stability was tested, so one may be a saddle point, and too high. For each free atom, up to eight within 2 eV were run in every method. A d-block atom was also run from every high-spin filling of its s and d orbitals, and of their hybrids. Under about 100 eV, Hartree–Fock then made a like search of its own for the pair, and gives the lower of its two results. MP2 and CCSD(T) weren't run on that search's states.", "correlated_methods": "CCSD(T) is unrestricted MP2 in the triple-zeta basis, plus the difference between CCSD(T) and MP2 in the double-zeta one, without its highest empty orbitals. For the pair it's the lowest over the configurations that are lowest in r²SCAN, ωB97M-V or MP2. A run with an amplitude over 0.6 has broken down, and isn't counted, for the pair or for an atom. CCSD(T) also needs the same Hartree–Fock determinant in both bases. So under 100 eV it isn't given where a jump in the difference between their MP2 correlation energies suggests otherwise, as at about 0.2% of points. MP2 and CCSD(T) correlate the outer 35 of the 45 electrons, and are given only at distances where a gap still lies between those and the rest. In MP2 tests of four heavy pairs that freeze shallow shells, that raised the repulsion by up to 4% at 20 to 110 eV, and by up to 16% at a few eV.", "formulas": "ZBL, Kr–C and Molière aren't calculations of this pair. They're the general screened Coulomb formulas that simulators of sputtering and implantation use, with the last two on Firsov's screening length, as in SDTrimSP's manual (Mutzke et al., report IPP 2019-02).", "numerical_checks": "A sample of 89 pairs was searched again, about twice as widely. Atoms with open d shells are the hardest to search, and there is one such atom in 39 of those pairs, and two in 14. Of the sample's 1845 distances, the second search was over 0.05 eV lower at 5 (at worst by 0.08 eV, for Mg–La at 2.2 Å, or 4% of its energy of 2.11 eV), and the first at 4 (at worst by 0.12 eV, for Br–Zr at 2 Å, or 7.1% of its energy of -1.67 eV). At 24 test geometries of 12 pairs, a much finer grid, exact integrals on the same density, and dropping fewer nearly dependent functions each moved r²SCAN's repulsion by at most 0.004 eV, and at most 0.7%.", "lab_check": "This sort of pair hasn't been checked against measurements, which we have only for pairs of noble gases. Pairs of noble gases missed our check against 26 curves of 14 pairs, which were fitted to the scattering of fast beams between 1954 and 1974, and mostly come from one review (Leonas, Sov. Phys. Usp. 15, 266 (1973)). At the middles of those curves, from 0.4 to 78 eV, r²SCAN's closest approach is off by a mean 5.4% (the mark was 5%, the signed mean is +3.7% and the worst 13%), CCSD(T)'s by 5.4% and the ZBL formula's by 9.7%. In its changes between pairs, of a mean 0.61 Å, r²SCAN is off by 21% (the mark was a third), with the right sign in 219 of the 222 over 0.1 Å.", "doubts": ["Some of these results are doubtful; see the notes after them."], "free_atoms_in_r²SCAN": {"N": {"spin": 3, "highest_filled_level_eV": -8.89}, "Sr": {"spin": 0, "highest_filled_level_eV": -3.58}}, "energies_eV": [{"distance_Å": 0.15, "r²SCAN": 8887.9, "LDA": 8879.1, "PBE0": 8886.4, "ωB97M-V": 8889.2, "Hartree–Fock": 8893.6, "MP2": 8887.8, "CCSD(T)": 8888.6, "ZBL": 9036.6, "Kr–C": 9029.7, "Molière": 8661.0}, {"distance_Å": 0.2, "r²SCAN": 5170.5, "LDA": 5161.8, "PBE0": 5169.3, "ωB97M-V": 5171.8, "Hartree–Fock": 5176.8, "MP2": 5170.7, "CCSD(T)": 5171.5, "ZBL": 5216.9, "Kr–C": 5245.5, "Molière": 5066.2}, {"distance_Å": 0.25, "r²SCAN": 3348.8, "LDA": 3340.1, "PBE0": 3349.0, "ωB97M-V": 3351.4, "Hartree–Fock": 3360.4, "MP2": 3352.4, "CCSD(T)": 3353.4, "ZBL": 3269.5, "Kr–C": 3322.8, "Molière": 3257.7}, {"distance_Å": 0.3, "r²SCAN": 2233.3, "LDA": 2225.7, "PBE0": 2232.7, "ωB97M-V": 2234.4, "Hartree–Fock": 2242.0, "MP2": 2234.8, "CCSD(T)": 2235.5, "ZBL": 2165.1, "Kr–C": 2226.1, "Molière": 2234.1}, {"distance_Å": 0.35, "r²SCAN": 1528.2, "LDA": 1521.9, "PBE0": 1527.6, "ωB97M-V": 1529.0, "Hartree–Fock": 1535.0, "MP2": 1528.8, "CCSD(T)": 1529.5, "ZBL": 1493.2, "Kr–C": 1551.3, "Molière": 1603.9}, {"distance_Å": 0.4, "r²SCAN": 1076.7, "LDA": 1071.3, "PBE0": 1076.4, "ωB97M-V": 1077.6, "Hartree–Fock": 1082.8, "MP2": 1077.2, "CCSD(T)": 1077.8, "ZBL": 1063.0, "Kr–C": 1113.5, "Molière": 1190.5}, {"distance_Å": 0.45, "r²SCAN": 780.3, "LDA": 775.5, "PBE0": 780.1, "ωB97M-V": 781.4, "Hartree–Fock": 786.0, "MP2": 780.9, "CCSD(T)": 781.5, "ZBL": 776.4, "Kr–C": 818.3, "Molière": 905.8}, {"distance_Å": 0.5, "r²SCAN": 580.3, "LDA": 576.0, "PBE0": 580.2, "ωB97M-V": 581.4, "Hartree–Fock": 585.7, "MP2": 581.0, "CCSD(T)": 581.6, "ZBL": 579.2, "Kr–C": 612.9, "Molière": 702.1}, {"distance_Å": 0.6, "r²SCAN": 339.7, "LDA": 336.1, "PBE0": 339.6, "ωB97M-V": 340.7, "Hartree–Fock": 344.6, "MP2": 340.4, "CCSD(T)": 341.0, "ZBL": 339.0, "Kr–C": 360.3, "Molière": 438.9}, {"distance_Å": 0.7, "r²SCAN": 203.8, "LDA": 200.8, "PBE0": 203.7, "ωB97M-V": 204.7, "Hartree–Fock": 208.3, "MP2": 204.5, "CCSD(T)": 205.1, "ZBL": 208.9, "Kr–C": 222.4, "Molière": 284.5}, {"distance_Å": 0.8, "r²SCAN": 120.9, "LDA": 118.4, "PBE0": 120.8, "ωB97M-V": 121.6, "Hartree–Fock": 124.8, "MP2": 121.6, "CCSD(T)": 122.1, "ZBL": 133.8, "Kr–C": 142.6, "Molière": 188.9}, {"distance_Å": 0.9, "r²SCAN": 71.09, "LDA": 69.01, "PBE0": 71.02, "ωB97M-V": 71.73, "Hartree–Fock": 74.72, "MP2": 71.9, "CCSD(T)": 72.28, "ZBL": 88.22, "Kr–C": 94.22, "Molière": 127.6}, {"distance_Å": 1.0, "r²SCAN": 41.72, "LDA": 39.92, "PBE0": 41.68, "ωB97M-V": 42.32, "Hartree–Fock": 45.42, "MP2": 42.68, "CCSD(T)": 42.98, "ZBL": 59.57, "Kr–C": 63.71, "Molière": 87.34}, {"distance_Å": 1.1, "r²SCAN": 24.41, "LDA": 22.83, "PBE0": 24.4, "ωB97M-V": 24.97, "Hartree–Fock": 28.31, "MP2": 25.17, "CCSD(T)": 25.64, "ZBL": 41.03, "Kr–C": 43.88, "Molière": 60.41}, {"distance_Å": 1.2, "r²SCAN": 14.15, "LDA": 12.76, "PBE0": 14.19, "ωB97M-V": 14.7, "Hartree–Fock": 18.11, "MP2": 14.93, "CCSD(T)": 15.39, "ZBL": 28.74, "Kr–C": 30.67, "Molière": 42.13}, {"distance_Å": 1.3, "r²SCAN": 7.994, "LDA": 6.761, "PBE0": 8.099, "ωB97M-V": 8.571, "Hartree–Fock": 12.06, "MP2": 8.781, "CCSD(T)": 9.256, "ZBL": 20.44, "Kr–C": 21.7, "Molière": 29.6}, {"distance_Å": 1.4, "r²SCAN": 4.198, "LDA": 3.078, "PBE0": 4.365, "ωB97M-V": 4.807, "Hartree–Fock": 8.333, "MP2": 4.991, "CCSD(T)": 5.463, "ZBL": 14.73, "Kr–C": 15.49, "Molière": 20.91}, {"distance_Å": 1.5, "r²SCAN": 1.764, "LDA": 0.739, "PBE0": 1.981, "ωB97M-V": 2.4, "Hartree–Fock": 5.891, "MP2": 2.572, "CCSD(T)": 3.01, "ZBL": 10.75, "Kr–C": 11.15, "Molière": 14.85}, {"distance_Å": 1.6, "r²SCAN": 0.171, "LDA": -0.766, "PBE0": 0.426, "ωB97M-V": 0.825, "Hartree–Fock": 4.207, "MP2": 0.989, "CCSD(T)": 1.375, "ZBL": 7.942, "Kr–C": 8.073, "Molière": 10.6}, {"distance_Å": 1.8, "r²SCAN": -1.412, "LDA": -2.199, "PBE0": -1.104, "ωB97M-V": -0.762, "Hartree–Fock": 2.025, "MP2": -0.593, "CCSD(T)": -0.327, "ZBL": 4.47, "Kr–C": 4.298, "Molière": 5.454}, {"distance_Å": 2.0, "r²SCAN": -1.653, "LDA": -2.345, "PBE0": -1.305, "ωB97M-V": -1.029, "Hartree–Fock": 0.486, "MP2": -0.708, "CCSD(T)": -0.688, "ZBL": 2.611, "Kr–C": 2.324, "Molière": 2.843}], "closest_approach": {"about": "The turning point of a head-on collision with that energy in the centre-of-mass frame, by interpolating each method's energies.", "values": [{"energy_eV": 1, "distance_Å": {"r²SCAN": 1.542, "LDA": 1.486, "PBE0": 1.557, "ωB97M-V": 1.586, "Hartree–Fock": 1.912, "MP2": 1.599, "CCSD(T)": 1.629, "ZBL": 2.389, "Kr–C": 2.28, "Molière": 2.327}, "formulas'_errors_in_%_of_r²SCAN's_distance": {"ZBL": 54.9, "Kr–C": 47.9, "Molière": 50.9}, "of_the_methods_but_Hartree–Fock": {"spread_in_%_of_r²SCAN's_distance": 9.3, "against_ZBL": "all stop the atoms closer together"}}, {"energy_eV": 3, "distance_Å": {"r²SCAN": 1.444, "LDA": 1.403, "PBE0": 1.452, "ωB97M-V": 1.471, "Hartree–Fock": 1.702, "MP2": 1.479, "CCSD(T)": 1.5, "ZBL": 1.947, "Kr–C": 1.916, "Molière": 1.983}, "formulas'_errors_in_%_of_r²SCAN's_distance": {"ZBL": 34.9, "Kr–C": 32.7, "Molière": 37.4}, "of_the_methods_but_Hartree–Fock": {"spread_in_%_of_r²SCAN's_distance": 6.8, "against_ZBL": "all stop the atoms closer together"}}, {"energy_eV": 10, "distance_Å": {"r²SCAN": 1.262, "LDA": 1.24, "PBE0": 1.263, "ωB97M-V": 1.272, "Hartree–Fock": 1.35, "MP2": 1.276, "CCSD(T)": 1.285, "ZBL": 1.524, "Kr–C": 1.533, "Molière": 1.617}, "formulas'_errors_in_%_of_r²SCAN's_distance": {"ZBL": 20.8, "Kr–C": 21.5, "Molière": 28.2}, "of_the_methods_but_Hartree–Fock": {"spread_in_%_of_r²SCAN's_distance": 3.6, "against_ZBL": "all stop the atoms closer together"}}, {"energy_eV": 30, "distance_Å": {"r²SCAN": 1.062, "LDA": 1.051, "PBE0": 1.061, "ωB97M-V": 1.065, "Hartree–Fock": 1.087, "MP2": 1.067, "CCSD(T)": 1.069, "ZBL": 1.188, "Kr–C": 1.206, "Molière": 1.296}, "formulas'_errors_in_%_of_r²SCAN's_distance": {"ZBL": 11.9, "Kr–C": 13.6, "Molière": 22.1}, "of_the_methods_but_Hartree–Fock": {"spread_in_%_of_r²SCAN's_distance": 1.7, "against_ZBL": "all stop the atoms closer together"}}, {"energy_eV": 100, "distance_Å": {"r²SCAN": 0.836, "LDA": 0.832, "PBE0": 0.836, "ωB97M-V": 0.837, "Hartree–Fock": 0.843, "MP2": 0.837, "CCSD(T)": 0.838, "ZBL": 0.869, "Kr–C": 0.885, "Molière": 0.964}, "formulas'_errors_in_%_of_r²SCAN's_distance": {"ZBL": 4.0, "Kr–C": 5.9, "Molière": 15.3}, "of_the_methods_but_Hartree–Fock": {"spread_in_%_of_r²SCAN's_distance": 0.8, "against_ZBL": "all stop the atoms closer together"}}, {"energy_eV": 300, "distance_Å": {"r²SCAN": 0.624, "LDA": 0.622, "PBE0": 0.624, "ωB97M-V": 0.625, "Hartree–Fock": 0.627, "MP2": 0.625, "CCSD(T)": 0.625, "ZBL": 0.624, "Kr–C": 0.637, "Molière": 0.687}, "formulas'_errors_in_%_of_r²SCAN's_distance": {"ZBL": 0.0, "Kr–C": 2.1, "Molière": 10.1}, "of_the_methods_but_Hartree–Fock": {"spread_in_%_of_r²SCAN's_distance": 0.5, "against_ZBL": "they disagree on the sign"}}, {"energy_eV": 1000, "distance_Å": {"r²SCAN": 0.4111, "LDA": 0.4103, "PBE0": 0.4111, "ωB97M-V": 0.4113, "Hartree–Fock": 0.412, "MP2": 0.4112, "CCSD(T)": 0.4113, "ZBL": 0.4094, "Kr–C": 0.4171, "Molière": 0.4315}, "formulas'_errors_in_%_of_r²SCAN's_distance": {"ZBL": -0.4, "Kr–C": 1.4, "Molière": 4.9}, "of_the_methods_but_Hartree–Fock": {"spread_in_%_of_r²SCAN's_distance": 0.2, "against_ZBL": "all stop the atoms farther apart"}}, {"energy_eV": 3000, "distance_Å": {"r²SCAN": 0.2633, "LDA": 0.2629, "PBE0": 0.2633, "ωB97M-V": 0.2634, "Hartree–Fock": 0.2637, "MP2": 0.2634, "CCSD(T)": 0.2634, "ZBL": 0.26, "Kr–C": 0.2622, "Molière": 0.2603}, "formulas'_errors_in_%_of_r²SCAN's_distance": {"ZBL": -1.3, "Kr–C": -0.4, "Molière": -1.1}, "of_the_methods_but_Hartree–Fock": {"spread_in_%_of_r²SCAN's_distance": 0.2, "against_ZBL": "all stop the atoms farther apart"}}]}, "momentum_transfer_cross_section": {"about": "The classical scattering integral of 1 − cos θ over the impact area, at that energy in the centre-of-mass frame, by our own quadrature. A calculated curve counts only where it's positive, so the pair's attraction is left out. The nuclear stopping is the energy that the moving atom loses to one at rest, integrated over the impact area, and so is that area times half its loss in a head-on collision. It's for the elements' mean masses, and leaves out electronic stopping.", "values": [{"energy_eV": 100, "area_Å²": {"r²SCAN": 2.57, "LDA": 2.54, "PBE0": 2.57, "ωB97M-V": 2.58, "Hartree–Fock": 2.61, "MP2": 2.58, "CCSD(T)": 2.59, "ZBL": 2.9, "Kr–C": 3.01, "Molière": 3.55}, "formulas'_errors_in_%_of_r²SCAN's_area": {"ZBL": 12.7, "Kr–C": 17.0, "Molière": 37.9}, "nuclear_stopping": {"N on Sr": {"energy_in_the_laboratory_eV": 116, "eV_Å²": {"r²SCAN": 70.9, "ZBL": 79.9}}, "Sr on N": {"energy_in_the_laboratory_eV": 726, "eV_Å²": {"r²SCAN": 444.0, "ZBL": 500.0}}}}, {"energy_eV": 300, "area_Å²": {"r²SCAN": 1.53, "LDA": 1.52, "PBE0": 1.53, "ωB97M-V": 1.53, "Hartree–Fock": 1.54, "MP2": 1.53, "CCSD(T)": 1.53, "ZBL": 1.56, "Kr–C": 1.62, "Molière": 1.92}, "formulas'_errors_in_%_of_r²SCAN's_area": {"ZBL": 1.7, "Kr–C": 5.8, "Molière": 25.1}, "nuclear_stopping": {"N on Sr": {"energy_in_the_laboratory_eV": 348, "eV_Å²": {"r²SCAN": 127.0, "ZBL": 129.0}}, "Sr on N": {"energy_in_the_laboratory_eV": 2177, "eV_Å²": {"r²SCAN": 792.0, "ZBL": 806.0}}}}, {"energy_eV": 1000, "area_Å²": {"r²SCAN": 0.714, "LDA": 0.711, "PBE0": 0.714, "ωB97M-V": 0.715, "Hartree–Fock": 0.717, "MP2": 0.714, "CCSD(T)": 0.715, "ZBL": 0.707, "Kr–C": 0.735, "Molière": 0.823}, "formulas'_errors_in_%_of_r²SCAN's_area": {"ZBL": -1.0, "Kr–C": 3.0, "Molière": 15.3}, "nuclear_stopping": {"N on Sr": {"energy_in_the_laboratory_eV": 1160, "eV_Å²": {"r²SCAN": 197.0, "ZBL": 195.0}}, "Sr on N": {"energy_in_the_laboratory_eV": 7255, "eV_Å²": {"r²SCAN": 1230.0, "ZBL": 1220.0}}}}, {"energy_eV": 3000, "area_Å²": {"r²SCAN": 0.312, "LDA": 0.312, "PBE0": 0.312, "ωB97M-V": 0.313, "Hartree–Fock": 0.313, "MP2": 0.313, "CCSD(T)": 0.313, "ZBL": 0.305, "Kr–C": 0.314, "Molière": 0.323}, "formulas'_errors_in_%_of_r²SCAN's_area": {"ZBL": -2.4, "Kr–C": 0.5, "Molière": 3.4}, "nuclear_stopping": {"N on Sr": {"energy_in_the_laboratory_eV": 3480, "eV_Å²": {"r²SCAN": 258.0, "ZBL": 252.0}}, "Sr on N": {"energy_in_the_laboratory_eV": 21766, "eV_Å²": {"r²SCAN": 1620.0, "ZBL": 1580.0}}}}]}, "electronic_states": {"about": "In r²SCAN. The screening is the energy as a share of the bare nuclei's repulsion. The spin is the excess of electrons with one spin over those with the other, or 2S. Where S² is well over S(S + 1), the determinant mixes several spin states, and its spin needn't be the true ground state's. Other methods' spins are given where their lowest configuration's differs. A dipole is positive if the second atom's end is. The next configuration's energy is over the lowest's, and is given only where one that was run lies within 1 eV. It has to differ in its numbers of σ, π, δ or φ electrons, or of doubly filled orbitals.", "values": [{"distance_Å": 0.15, "screening": 0.348, "electrons": "19 σ, 20 π, 6 δ", "spin": 3, "S²": 3.75, "highest_filled_level_eV": -4.4, "dipole_D": 0.41, "starts_tried": 17}, {"distance_Å": 0.2, "screening": 0.27, "electrons": "19 σ, 20 π, 6 δ", "spin": 3, "S²": 3.75, "highest_filled_level_eV": -4.42, "dipole_D": 0.3, "starts_tried": 17}, {"distance_Å": 0.25, "screening": 0.219, "electrons": "19 σ, 20 π, 6 δ", "spin": 3, "S²": 3.76, "highest_filled_level_eV": -3.25, "dipole_D": -1.21, "next_configuration_eV": 0.1, "starts_tried": 19}, {"distance_Å": 0.3, "screening": 0.175, "electrons": "21 σ, 20 π, 4 δ", "spin": 1, "S²": 0.76, "highest_filled_level_eV": -4.38, "dipole_D": 0.02, "next_configuration_eV": 0.59, "starts_tried": 15}, {"distance_Å": 0.35, "screening": 0.14, "electrons": "21 σ, 20 π, 4 δ", "spin": 1, "S²": 0.76, "highest_filled_level_eV": -4.51, "dipole_D": 0.14, "next_configuration_eV": 0.42, "starts_tried": 14}, {"distance_Å": 0.4, "screening": 0.112, "electrons": "21 σ, 20 π, 4 δ", "spin": 1, "S²": 0.76, "highest_filled_level_eV": -3.93, "dipole_D": -0.28, "next_configuration_eV": 0.64, "starts_tried": 14}, {"distance_Å": 0.45, "screening": 0.0917, "electrons": "21 σ, 20 π, 4 δ", "spin": 1, "S²": 0.76, "highest_filled_level_eV": -3.69, "dipole_D": 0.17, "starts_tried": 13}, {"distance_Å": 0.5, "screening": 0.0758, "electrons": "21 σ, 20 π, 4 δ", "spin": 1, "S²": 0.75, "highest_filled_level_eV": -3.32, "dipole_D": 0.28, "starts_tried": 9}, {"distance_Å": 0.6, "screening": 0.0532, "electrons": "21 σ, 20 π, 4 δ", "spin": 1, "S²": 0.75, "highest_filled_level_eV": -2.82, "dipole_D": 0.03, "starts_tried": 8}, {"distance_Å": 0.7, "screening": 0.0372, "electrons": "21 σ, 20 π, 4 δ", "spin": 1, "S²": 0.75, "highest_filled_level_eV": -2.6, "dipole_D": -0.23, "starts_tried": 8}, {"distance_Å": 0.8, "screening": 0.0252, "electrons": "21 σ, 20 π, 4 δ", "spin": 1, "S²": 0.75, "highest_filled_level_eV": -2.54, "dipole_D": 0.03, "starts_tried": 8}, {"distance_Å": 0.9, "screening": 0.0167, "electrons": "21 σ, 20 π, 4 δ", "spin": 1, "S²": 0.75, "highest_filled_level_eV": -2.52, "dipole_D": 1.15, "starts_tried": 8}, {"distance_Å": 1.0, "screening": 0.0109, "electrons": "21 σ, 20 π, 4 δ", "spin": 1, "S²": 0.75, "highest_filled_level_eV": -2.46, "dipole_D": 2.55, "starts_tried": 8}, {"distance_Å": 1.1, "screening": 0.00701, "electrons": "21 σ, 20 π, 4 δ", "spin": 1, "S²": 0.75, "highest_filled_level_eV": -2.39, "dipole_D": 2.92, "starts_tried": 8}, {"distance_Å": 1.2, "screening": 0.00443, "electrons": "21 σ, 20 π, 4 δ", "spin": 1, "S²": 0.75, "highest_filled_level_eV": -2.59, "dipole_D": 2.87, "starts_tried": 8}, {"distance_Å": 1.3, "screening": 0.00271, "electrons": "21 σ, 20 π, 4 δ", "spin": 1, "S²": 0.75, "highest_filled_level_eV": -2.87, "dipole_D": 3.37, "starts_tried": 6}, {"distance_Å": 1.4, "screening": 0.00153, "electrons": "21 σ, 20 π, 4 δ", "spin": 1, "S²": 0.75, "highest_filled_level_eV": -3.13, "dipole_D": 4.06, "starts_tried": 7}, {"distance_Å": 1.5, "screening": 0.000691, "electrons": "21 σ, 20 π, 4 δ", "spin": 1, "S²": 0.75, "highest_filled_level_eV": -3.41, "dipole_D": 4.91, "starts_tried": 8}, {"distance_Å": 1.6, "screening": 7.14e-05, "electrons": "21 σ, 20 π, 4 δ", "spin": 1, "S²": 0.76, "highest_filled_level_eV": -3.69, "dipole_D": 5.87, "starts_tried": 9}, {"distance_Å": 1.8, "screening": -0.000664, "electrons": "21 σ, 20 π, 4 δ", "spin": 1, "S²": 0.76, "highest_filled_level_eV": -3.32, "dipole_D": 7.87, "spin_in_other_methods": {"Hartree–Fock": 3}, "next_configuration_eV": 0.82, "starts_tried": 14}, {"distance_Å": 2.0, "screening": -0.000863, "electrons": "21 σ, 20 π, 4 δ", "spin": 1, "S²": 0.76, "highest_filled_level_eV": -2.74, "dipole_D": 9.64, "next_configuration_eV": 0.12, "starts_tried": 17}]}, "convergence_with_the_basis": [{"distance_Å": 0.25, "r²SCAN_eV": {"double_zeta": 3367.4, "triple_zeta": 3348.8, "quadruple_zeta": 3347.7}, "triple_over_quadruple_in_%": 0.0}, {"distance_Å": 0.6, "r²SCAN_eV": {"double_zeta": 342.6, "triple_zeta": 339.7, "quadruple_zeta": 339.2}, "triple_over_quadruple_in_%": 0.1}, {"distance_Å": 1.1, "r²SCAN_eV": {"double_zeta": 25.13, "triple_zeta": 24.41, "quadruple_zeta": 24.33}, "triple_over_quadruple_in_%": 0.4}, {"distance_Å": 1.4, "r²SCAN_eV": {"double_zeta": 4.438, "triple_zeta": 4.198, "quadruple_zeta": 4.158}, "triple_over_quadruple_in_%": 1.0}], "against_VASP": {"about": "How close VASP's PAW files can come. These are other runs than those above: r²SCAN without spin and with Fermi smearing of 0.3 eV, for the pair and its atoms, so that both codes treat spin and occupations alike. The values are free energies. VASP had its PBE-made files, a cubic box of 11 Å and the stated cutoff. Its error is against PySCF with all electrons, and includes those of its frozen cores, its overlapping spheres, its cutoff and its box, and that of PySCF's basis. The box's reached 3.5% in tests with Cs, at 3 eV. VASP's error is given as a percentage only where the all-electron repulsion is over 3 eV. A null is a run that didn't converge or finish, as VASP's may not where its spheres overlap far.", "values": [{"distance_Å": 0.7, "all_electrons_eV": 200.7, "VASP_eV": {"N and Sr_sv at 400 eV": 184.7, "N_h_GW and Sr_sv_GW at 900 eV": 202.7}, "error_in_%": {"N and Sr_sv at 400 eV": -7.9, "N_h_GW and Sr_sv_GW at 900 eV": 1.0}}, {"distance_Å": 0.8, "all_electrons_eV": 117.8, "VASP_eV": {"N and Sr_sv at 400 eV": 118.3, "N_h_GW and Sr_sv_GW at 900 eV": 125.1}, "error_in_%": {"N and Sr_sv at 400 eV": 0.4, "N_h_GW and Sr_sv_GW at 900 eV": 6.2}}, {"distance_Å": 0.9, "all_electrons_eV": 67.97, "VASP_eV": {"N and Sr_sv at 400 eV": 75.83, "N_h_GW and Sr_sv_GW at 900 eV": 73.73}, "error_in_%": {"N and Sr_sv at 400 eV": 11.6, "N_h_GW and Sr_sv_GW at 900 eV": 8.5}}, {"distance_Å": 1.0, "all_electrons_eV": 38.62, "VASP_eV": {"N and Sr_sv at 400 eV": 46.93, "N_h_GW and Sr_sv_GW at 900 eV": 41.93}, "error_in_%": {"N and Sr_sv at 400 eV": 21.5, "N_h_GW and Sr_sv_GW at 900 eV": 8.6}}, {"distance_Å": 1.1, "all_electrons_eV": 21.35, "VASP_eV": {"N and Sr_sv at 400 eV": 27.57, "N_h_GW and Sr_sv_GW at 900 eV": 23.04}, "error_in_%": {"N and Sr_sv at 400 eV": 29.1, "N_h_GW and Sr_sv_GW at 900 eV": 7.9}}, {"distance_Å": 1.2, "all_electrons_eV": 11.13, "VASP_eV": {"N and Sr_sv at 400 eV": 15.12, "N_h_GW and Sr_sv_GW at 900 eV": 11.94}, "error_in_%": {"N and Sr_sv at 400 eV": 35.8, "N_h_GW and Sr_sv_GW at 900 eV": 7.2}}, {"distance_Å": 1.3, "all_electrons_eV": 5.002, "VASP_eV": {"N and Sr_sv at 400 eV": 7.362, "N_h_GW and Sr_sv_GW at 900 eV": 5.348}, "error_in_%": {"N and Sr_sv at 400 eV": 47.2, "N_h_GW and Sr_sv_GW at 900 eV": 6.9}}, {"distance_Å": 1.4, "all_electrons_eV": 1.233, "VASP_eV": {"N and Sr_sv at 400 eV": 2.571, "N_h_GW and Sr_sv_GW at 900 eV": 1.364}}, {"distance_Å": 1.5, "all_electrons_eV": -1.146, "VASP_eV": {"N and Sr_sv at 400 eV": -0.389, "N_h_GW and Sr_sv_GW at 900 eV": -1.093}}, {"distance_Å": 1.6, "all_electrons_eV": -2.663, "VASP_eV": {"N and Sr_sv at 400 eV": -2.215, "N_h_GW and Sr_sv_GW at 900 eV": -2.628}}, {"distance_Å": 1.8, "all_electrons_eV": -4.188, "VASP_eV": {"N and Sr_sv at 400 eV": -3.996, "N_h_GW and Sr_sv_GW at 900 eV": -4.147}}, {"distance_Å": 2.0, "all_electrons_eV": -4.631, "VASP_eV": {"N and Sr_sv at 400 eV": -4.533, "N_h_GW and Sr_sv_GW at 900 eV": -4.586}}]}, "notes_on_the_results": {"doubts": ["At 1 Å a coupled-cluster amplitude is over 0.25, so one determinant describes the pair poorly, and MP2 and CCSD(T) are less sure there."]}, "run_times": ["a free atom's levels in PySCF, in r²SCAN and then Hartree–Fock, to choose its frozen core, 2 runs (1 atoms): 2 to 3 s each on 16 vCPUs (AMD EPYC).", "all-electron runs of a free atom in PySCF: a search of its configurations in r²SCAN, and then LDA, PBE0, ωB97M-V, Hartree–Fock, MP2 and CCSD(T), 2 runs (1 atoms): 9 to 61 s each on 16 vCPUs (AMD EPYC).", "all-electron runs of the pair at each distance in PySCF: a search of its configurations in r²SCAN, and then LDA, PBE0, ωB97M-V, Hartree–Fock, MP2 and CCSD(T) (2 atoms): 1,675 s on 32 vCPUs (AMD EPYC).", "a search of the pair's configurations, in all-electron Hartree–Fock in PySCF (2 atoms): 313 s on 16 vCPUs (AMD EPYC).", "all-electron r²SCAN single points without spin in PySCF, of the pair and its atoms (2 atoms): 55 s on 16 vCPUs (AMD EPYC)."]}